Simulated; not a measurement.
{"formula": "VNiPd2", "space_group": "I4/mmm", "property": "orbital make-up of the electronic states", "method": {"name": "r²SCAN, with Löwdin's projections of the states", "program": "our DFT code", "known_error": "In our tests on 61 crystals, our DFT code and VASP agreed within 0.05 eV on a centre and 1 point on a share nine times in ten, but another choice of orbitals often changes a share by 10 to 60% of itself, and typically moves a centre by 0.1 eV, or by 0.3 for an early metal's d and 0.7 for a metal's p."}, "notes": ["Our DFT code projects the states on free atoms' orbitals, made orthogonal by Löwdin's method, and our own script averages over energy, so counts and shares are approximate.", "A shell's centre is the mean energy of the middle 80% of its filled states, over all its element's atoms, and its marks are the means around their 10% and 90% points. Its count includes its share of the bonds, so a formally empty shell has one too.", "Energies are from the Fermi level, and states are counted down to −12 eV, or −17 for V 3d. A shell may have gaps between its marks, so its centre is a mean and needn't be a level. Weight in a distant band can pull a mark far out, and the centre too.", "Densities of states are of both spins, and are converged to about 5%, except beside narrow peaks and in dips. Those at the Fermi level are averaged over about 0.1 eV, so beside a steep edge they take in its tail.", "The rest of the states lies in shells that aren't named, such as most elements' outer s, or in no orbital, as between the atoms. Most metals' empty p shells aren't projected on, so their neighbours' counts and shares take in part of that weight.", "The remaining notes are on the crystal's structure and ground state.", "r²SCAN can give a metal moments that are too large, or that the real one lacks, and can choose the wrong order."], "structure": {"cell": {"a": 3.771, "c": 7.507}, "sites": [["V", "2a", 0, 0, 0], ["Ni", "2b", 0, 0, 0.5], ["Pd", "4d", 0, 0.5, 0.25]], "relaxed_in": "r²SCAN", "starting_structure": "a calculated one from the Alexandria database"}, "values": {"filled_shells": {"V 3d": {"electrons_per_atom": 3.8, "centre_eV": -2.02, "lower_mark_eV": -4.8, "upper_mark_eV": -0.3}, "Ni 3d": {"electrons_per_atom": 8.8, "centre_eV": -1.49, "lower_mark_eV": -3.5, "upper_mark_eV": -0.4}, "Pd 4d": {"electrons_per_atom": 9.2, "centre_eV": -3.59, "lower_mark_eV": -5.3, "upper_mark_eV": -1.3}}, "states_at_the_fermi_level_per_eV_per_atom": 0.8, "mean_states_per_eV_per_atom_in_ranges_from_the_fermi_level": {"−1.5 to 0 eV": 1.5, "−0.3 to 0 eV": 1.12, "0 to 0.3 eV": 0.62, "0 to 1.5 eV": 0.9}, "shares_at_the_fermi_level_percent": {"V 3d": 40, "Ni 3d": 29, "Pd 4d": 20, "the rest": 11}, "states_at_the_fermi_level_per_eV_per_atom_of_its_element": {"V 3d": 1.28, "Ni 3d": 0.94, "Pd 4d": 0.32}}, "ground_state": {"method": "r²SCAN", "program": "our DFT code", "energy_above_hull_meV_per_atom": 54, "magnetic_order": "antiferromagnetic"}, "notes_on_the_results": {"notes": ["Within 1.5 eV of the Fermi level the density of states, per eV and atom and averaged over about 0.1 eV, is highest (1.89) at the lower end of that range. Within 1.5 eV of the Fermi level it is lowest (0.58) at +0.20 eV.", "The remaining notes are on the crystal's structure and ground state.", "The crystal's relaxation began in space group Cmcm with 8 atoms in the primitive cell, and ended within 0.03 Å of the higher symmetry of space group I4/mmm."]}, "run_times": {"this_property": ["Our DFT code, r²SCAN single point with density of states (16 atoms, 245 k-points, 1,404-point k-mesh for the density of states, spin-polarised): 2.4 min on 16 vCPUs (AMD EPYC)."]}}